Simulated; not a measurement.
{"title": "The binding of O–S pairs in Al", "host": {"structure": "face-centred cubic", "space_group": "Fm-3m (225)", "sites_in_the_supercell": 108, "its_shortest_side_Å": 12.0}, "method": "Plane-wave PAW DFT in VASP 6.6.1, at 0 K and with no zero-point energy, in one periodic supercell of the ideal crystal. The learned potential PET-MAD proposed starts, and r²SCAN relaxed them. PBEsol and RPBE are single points on those structures, scaled to each one's own volume, and might themselves prefer others. r²SCAN is corrected to a denser k-mesh, on which the other two ran self-consistently. All three share r²SCAN's correction for elastic images. Relaxations were at a fixed lattice, at 420 eV on a 2×2×2 shifted mesh. The pairs' began shaken, and any symmetry that they nearly ended with was then made exact. The guests' values are from final single points at 500 eV, on a 4×4×4 shifted mesh in r²SCAN, with Gaussian smearing of 0.2 eV extrapolated to none. The denser mesh is 6×6×6 shifted, with r²SCAN's density held, so VASP warns of its stress and forces, which aren't used. For the binding at 2.79 Å, the pair and its lone guests were relaxed further, on forces corrected to those final settings, wherever that lowered them. The lone guests are shown after that, and the other pairs' values count from them as they were before it. The potential relaxed 56 placings of the pair, and r²SCAN 5 of those: the nearest few, and the potential's lowest. So a lower form, or a bound one further apart, can have been missed. Of the forms that the potential's lowest led to, 1 lay over 0.12 eV above r²SCAN's lowest at the relaxations' settings, and went no further. Sites are compared without the correction for images, with a replaced atom going to the bulk. No run with a guest had spin.", "definitions": "A binding energy is the total energy of the two lone guests' cells, less that of the pair's cell and the perfect one, so it's positive where they attract. It's corrected for each cell's elastic energy with its periodic images, by point dipoles in an anisotropic continuum, from r²SCAN's stresses and stiffness in all three methods. Each guest is on the site that r²SCAN found lowest for it alone, of those listed as tried, and may shift in a pair. Only the lowest place of each sort is given, and another, such as a second kind of void, can lie within 0.03 eV. The host lacks only the atoms that the guests replace. No further vacancy, antisite or third guest takes part, and nothing precipitates, though any of those may lie far lower. Spins are collinear, with no spin–orbit coupling. A relaxation volume is that by which the free crystal would swell, and a moment is that in the atom's own sphere. A guest's neighbours are the host's atoms up to 0.35 Å beyond its nearest. A lone guest's offset of under 0.1 Å from its site may only be left from a shaken start.", "lab_check": "Pairs of a substitutional and an interstitial guest missed our mark against measurements. For O with Ti, V and Ta in Nb, r²SCAN binds too weakly by 0.19, 0.14 and 0.24 eV (27, 25 and 80%), so its mean error is 37% of their mean binding, where the mark was 30%. The signs and the order are right. Those measurements (Lauf and Altstetter, Acta Metall. 27, 1979) rest on a model of trapping in alloys of a few per cent. No other host, and no interstitial but O, was checked.", "known_errors": "The cell's size is probably the largest error. Going from 108 to 256 atoms moved r²SCAN's binding energy of the closest pair by 0.004 eV (2%) for Al–Al in Cu and 0.005 (10%) for Cu–Cu in Al, but by 0.08 (48%) for Ti–O in Al, whose greatest fell by 0.06 (60%). So one of under about 0.1 eV may be the cell's, even where the methods agree. Relaxing at the coarser settings can leave 0.02 eV, which is 20% of a weak binding of 0.1 eV. In five cases, denser meshes moved r²SCAN's by up to 0.024 eV (at most 14% of a case's largest), and the other two methods', with the shared correction, by up to 0.04 (at most 42%). In two, a higher cutoff with harder datasets moved them by up to 0.008 eV (5%). Those tests moved a lone guest's relaxation volume by up to 1.3 Å³ (20%). A harder search with the same potential, from another seed, found no lower pair in 6 of 6 cases. All these tests were in Al or Cu, but for one of the self-consistent mesh in Mo. Halving the smearing moves a binding energy by 0.005 eV on average (5% of a weak one), and by up to 0.025. No second code has repeated these values.", "host's_volume_per_atom_Å³": {"r²SCAN": 15.85, "PBEsol": 16.19, "RPBE": 16.76}, "lone_guests_in_r²SCAN": {"O": {"site": "between the sites", "other_sites_tried_eV_above_it": {"off-centre in a vacancy of Al": 0.64}, "neighbours_Å": "4 Al at 1.86", "Bader_charge": -1.86, "relaxation_volume_Å³": 8.7, "principal_elastic_dipoles_eV": [5.0, 5.0, 5.0]}, "S": {"site": "off-centre in a vacancy of Al", "other_sites_tried_eV_above_it": {"between the sites": 1.25}, "neighbours_Å": "3 Al at 2.38", "off_its_site_Å": 0.73, "Bader_charge": -1.8, "relaxation_volume_Å³": 6.4, "principal_elastic_dipoles_eV": [1.9, 4.7, 4.7]}}, "pairs": [{"distance_Å": 2.79, "binding_energy_eV": {"r²SCAN": 0.139, "PBEsol": 0.034, "RPBE": 0.126}, "of_which_the_corrections_eV": {"for_images": 0.024, "r²SCAN's_to_the_densest_mesh": 0.049}, "r²SCAN": {"shared_neighbours": 0, "host's_largest_move_Å": 0.16, "O": {"neighbours_Å": "3 Al at 1.79", "Bader_charge": -1.75}, "S": {"neighbours_Å": "3 Al at 2.32", "off_its_site_Å": 0.88, "Bader_charge": -1.76}}}, {"distance_Å": 2.94, "binding_energy_eV": {"r²SCAN": 0.269, "PBEsol": 0.196, "RPBE": 0.201}, "of_which_the_corrections_eV": {"for_images": 0.013, "r²SCAN's_to_the_densest_mesh": 0.03}, "r²SCAN": {"shared_neighbours": 1, "host's_largest_move_Å": 0.2, "O": {"neighbours_Å": "2 Al at 1.87, 2 Al at 1.88", "Bader_charge": -1.85}, "S": {"neighbours_Å": "1 Al at 2.37, 1 Al at 2.41, 1 Al at 2.42", "off_its_site_Å": 0.71, "Bader_charge": -1.75}}}, {"distance_Å": 3.01, "binding_energy_eV": {"r²SCAN": 0.352, "PBEsol": 0.255, "RPBE": 0.262}, "of_which_the_corrections_eV": {"for_images": 0.026, "r²SCAN's_to_the_densest_mesh": 0.032}, "r²SCAN": {"shared_neighbours": 2, "change_in_relaxation_volume_Å³": 0.0, "host's_largest_move_Å": 0.23, "O": {"neighbours_Å": "2 Al at 1.86, 1 Al at 1.89, 1 Al at 1.90", "Bader_charge": -1.84}, "S": {"neighbours_Å": "1 Al at 2.32, 2 Al at 2.55, 2 Al at 2.62", "off_its_site_Å": 0.72, "Bader_charge": -1.79}}}, {"distance_Å": 4.99, "binding_energy_eV": {"r²SCAN": 0.074, "PBEsol": 0.076, "RPBE": 0.056}, "of_which_the_corrections_eV": {"for_images": 0.013, "r²SCAN's_to_the_densest_mesh": 0.044}, "r²SCAN": {"shared_neighbours": 0, "host's_largest_move_Å": 0.2, "O": {"neighbours_Å": "1 Al at 1.86, 2 Al at 1.87, 1 Al at 1.89", "Bader_charge": -1.86}, "S": {"neighbours_Å": "1 Al at 2.33, 2 Al at 2.58, 2 Al at 2.61", "off_its_site_Å": 0.67, "Bader_charge": -1.82}}}], "greatest_binding_energy_of_these_eV": {"r²SCAN": 0.352, "PBEsol": 0.255, "RPBE": 0.262}, "the_methods'_agreement": {"the_closest_form": "attracts in r²SCAN, PBEsol and RPBE", "each_method's_lowest_form": "attracts in r²SCAN, PBEsol and RPBE", "methods_that_prefer_another_form_than_r²SCAN's_by_over_0.02_eV": "none"}, "pairing_constant": {"about": "The number of pairs over the product of the lone guests' numbers, all three counted per host atom, in a dilute solution at equilibrium. It's summed over the listed forms that bind, each by its number of orientations, and has no vibrational or magnetic entropy, so it's good only to an order of magnitude at best. It's less sure where a lone guest rattles on its site, as F does in Cu, whose 24 orientations could as well count as one. The guests may not move fast enough to reach it.", "log10_at_100_°C": {"r²SCAN": 5.0, "PBEsol": 3.7, "RPBE": 3.8}, "log10_at_400_°C": {"r²SCAN": 3.0, "PBEsol": 2.3, "RPBE": 2.4}}, "atoms_near_r²SCAN's_lowest_pair_Å": "O 0.00 0.00 0.00; S 0.47 -0.47 2.93; Al -1.13 -1.13 0.96; Al 1.13 1.13 0.96; Al 1.06 -1.06 -1.15; Al -1.07 1.07 -1.15; Al -1.17 1.17 2.91; Al -1.06 -1.03 4.90; Al 1.03 1.06 4.90; Al 3.06 1.04 2.91; Al -1.04 -3.06 2.91; Al 3.01 -0.98 4.89; Al 0.98 -3.01 4.89; Al 3.04 -0.98 0.89; Al 0.98 -3.04 0.89; Al -3.04 1.00 0.90; Al -1.00 3.04 0.90; Al 3.02 1.02 -1.10; Al -1.02 -3.02 -1.10; Al -3.03 -0.98 -1.10; Al 0.98 3.03 -1.10", "doubts": ["Some of these results are doubtful; see the notes after them."], "notes_on_the_results": {"doubts": ["Alone, S is in effect an interstitial bound to a vacancy, so part of a binding may be to the vacancy.", "At 4.99 Å, the correction to the densest mesh is over half the size of r²SCAN's binding energy, and a denser one could change it again. The methods share that mesh, so their agreement doesn't test it."]}, "run_times": ["a reference's energy against its size, by r²SCAN in VASP (1 atoms): 53 s on 32 vCPUs (AMD EPYC).", "a reference's energy against its size, by PBEsol in VASP (1 atoms): 31 s on 32 vCPUs (AMD EPYC).", "a reference's energy against its size, by RPBE in VASP (1 atoms): 35 s on 32 vCPUs (AMD EPYC).", "a relaxation by r²SCAN at the quick settings, in VASP, 20 runs (108 to 109 atoms): 159 to 854 s each on 32 vCPUs (AMD EPYC, Intel Xeon).", "the strained host, for its stiffness, by r²SCAN in VASP, 6 runs (1 atoms): 191 to 357 s each on 32 vCPUs (AMD EPYC).", "tests of the perfect cell for a distortion and a moment, by r²SCAN in VASP (108 atoms): 1,274 s on 32 vCPUs (AMD EPYC).", "a single point by r²SCAN at the final settings, and on a denser mesh with its density held, in VASP, 13 runs (108 to 109 atoms): 681 to 7,832 s each on 32 vCPUs (AMD EPYC, Intel Xeon).", "a search with the learned potential PET-MAD, 9 runs: 48 to 306 s each on 8 vCPUs (AMD EPYC, Intel Xeon).", "a single point by PBEsol at the final settings, in VASP, 9 runs (108 to 109 atoms): 220 to 4,447 s each on 32 vCPUs (AMD EPYC, Intel Xeon).", "a single point by RPBE at the final settings, in VASP, 9 runs (108 to 109 atoms): 363 to 5,456 s each on 32 vCPUs (AMD EPYC, Intel Xeon)."]}